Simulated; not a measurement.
{"formula": "YTaSn", "space_group": "P4/nmm", "property": "Bader charges", "method": {"name": "r²SCAN, with Bader's analysis of the density", "program": "our DFT code", "known_error": "In our tests on over 100 crystals, our DFT code's and VASP's mean charges of an element differed by 0.01 e in the median, and by about 0.3 e at most, in perchlorates, where our DFT code's match a calculation with all the electrons."}, "notes": ["A Bader charge is not an oxidation state: in a salt it's usually smaller, and in an alloy it also counts how the atoms share the space.", "Our own script averages the atoms' charges, and gives any maximum of the density on a bond between two like atoms of a non-metal or metalloid to those atoms.", "Electrons between the atoms, as in an electride, count as an atom's unless the density has a maximum there.", "The values leave out spin–orbit coupling.", "The remaining notes are on the crystal's structure and ground state.", "r²SCAN can give a metal moments that are too large, or that the real one lacks, and can choose the wrong order."], "values": {"mean_charges_e": {"Y": 1.53, "Ta": 0.24, "Sn": -1.77}, "mean_basin_volumes_Å3": {"Y": 17.6, "Ta": 20.6, "Sn": 33.2}}, "structure": {"origin_choice": 2, "cell": {"a": 4.179, "c": 8.169}, "sites": [["Y", "2c", 0.25, 0.25, 0.349], ["Ta", "2a", 0.75, 0.25, 0], ["Sn", "2c", 0.25, 0.25, 0.7505]], "relaxed_in": "r²SCAN", "starting_structure": "a calculated one from the Alexandria database"}, "ground_state": {"method": "r²SCAN", "program": "our DFT code", "energy_above_hull_meV_per_atom": 107, "magnetic_order": "ferromagnetic"}, "run_times": {"this_property": ["Our DFT code, r²SCAN single point with Bader charges (6 atoms, 576 k-points, spin-polarised): 72 s on 4 vCPUs (Intel Xeon)."]}}